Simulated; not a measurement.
{"conductor": "CuAl2 (θ phase)", "boundary": "(112)[1-10] symmetric tilt boundary", "disorientation_deg": 59, "guest": "Zn in place of Cu", "series": ["The resistance that guests add to the (112)[1-10] symmetric tilt boundary of CuAl2 (θ phase)", "The resistance that Zn adds to conductors' grain boundaries"], "method": "Landauer transmission at zero bias between two semi-infinite perfect crystals, from plane-wave PAW DFT in our DFT code, in r²SCAN, PBEsol and LAK (the meta-GGA of Lebeda, Aschebrock and Kümmel), all on one structure. The junction's potential comes from a slab of 275 atoms, with about 15 Å or more of each crystal, k-points that span 38 Å or more, a Gaussian smearing of 0.1 eV and no search for lower electronic states. Each crystal's potential comes from a bulk run of its own. The plane waves fade out smoothly around 450 eV in r²SCAN, 360 eV in PBEsol and 570 eV in LAK. The conductance per area, G, is averaged over the electrons' energies at 300 K, with the atoms at rest, and is summed over 563 inequivalent k-points in r²SCAN, which the program refined. With G₁ and G₂ the perfect crystals' ballistic conductances, the specific resistance is 1/G − (1/G₁ + 1/G₂)/2, a formula that takes the arriving electrons' directions to be randomised. 1 fΩ m² is 10⁻¹⁵ Ω m². Those sizes and methods are of the cell with 1.21 guests per nm². The clean boundary has the same cutoffs, in its own repeat.", "structure_found_by": "The clean boundary is flat, ordered and at 0 K. 14,672 trials on interatomic potentials, ranked by the learned potential PET-MAD, proposed its forms, at the crystal's own composition. r²SCAN relaxed the best in a periodic bicrystal, whose boundaries are about 12 Å apart, and this is the lowest that ended soundly, or the simplest that ties with it. It was then set between two perfect crystals at r²SCAN's lattice, which were held at the offset of that bicrystal's grains, and r²SCAN relaxed the 18 Å between them again, in a slab with about 7 Å or more of each. At 1.21 guests per nm², a learned potential proposed the guest's sites, r²SCAN relaxed 9 of them, and the lowest sound one was taken. Every cell was relaxed as a bicrystal with guests at one of its two boundaries, whose grains could part and slide, and then between perfect crystals as the clean one was. The guests are an ordered array, and not a random one. The dilute guest had no moment over 0.1 μB, so no cell has spin.", "tests": "On 15 ordered grain boundaries in 11 conductors, 25 Å of each crystal in the slab changed the resistance by at most 0.5%. Relaxing a region about 10 Å thicker around each of those boundaries changed its resistance by at most 2%. As a second code, SIESTA with TBtrans repeated 200 of our smaller ordered boundaries in PBEsol, on the same structures and by the same formula. Of those, 95 had a guest, and 183 were drawn at random. It gave no result on 2 more. Our DFT code's whole resistance differed from SIESTA's by a median 1.3%, and by at most 20%. In seven null tests, in which the guest was the host's own atom in a shaken supercell, the resistance came within 1.5% of the clean boundary's, and our margin for a real change is twice that. Without the refined run, what the guests add in the main method moved by a median 0.2% of the clean boundary's resistance, and by at most 3%, in 51 cells of 19 cases. A null test at copper's coherent twin was then 3.6% off, so without that run the margin is 7% at a boundary that reflects under a tenth.", "lab_check": "We found no usable measurement of what a known amount of an impurity adds to a boundary's resistance. On elemental metals' clean boundaries this method missed its lab check, as in earlier studies, since real polycrystals resisted up to several times as much.", "doubts": ["Some of these results are doubtful; see the notes after them."], "the_dilute_site": {"about": "In r²SCAN, PBEsol and RPBE, on r²SCAN's structures, scaled to each method's lattice, at a fixed length and at 0 K. A negative energy favours the boundary over the guest's lowest such site in the bulk. In 20 tests, twice the area moved such an energy by about 0.04 eV on average (3 to 6% of the mean size), and by 0.2 eV at most. The lab check above isn't of these energies.", "sort": "in place of Cu", "distance_from_the_boundary's_plane_A": 0.03, "segregation_energy_eV": {"r²SCAN": -0.15, "PBEsol": -0.13, "RPBE": -0.13}}, "by_coverage": [{"guests_per_nm2": 1.21, "guests'_spacing_along_their_rows_and_between_those_A": [9.8, 8.5], "doubts": ["Some of these results are doubtful; see the notes after them."], "results": {"r²SCAN": {"specific_resistance_fOhm_m2": 0.59, "conductance_per_fOhm_m2": 0.6268, "perfect_crystal's_ballistic_conductance_per_fOhm_m2": 0.995, "percent_of_channels_reflected": 37.0, "program's_estimate_of_the_k_sum's_error_in_the_conductance_percent": 0.8}, "PBEsol": {"specific_resistance_fOhm_m2": 0.518, "conductance_per_fOhm_m2": 0.6706, "perfect_crystal's_ballistic_conductance_per_fOhm_m2": 1.03, "percent_of_channels_reflected": 34.7, "program's_estimate_of_the_k_sum's_error_in_the_conductance_percent": 0.8}, "LAK": {"specific_resistance_fOhm_m2": 0.614, "conductance_per_fOhm_m2": 0.6094, "perfect_crystal's_ballistic_conductance_per_fOhm_m2": 0.974, "percent_of_channels_reflected": 37.4, "program's_estimate_of_the_k_sum's_error_in_the_conductance_percent": 0.8}}, "clean_boundary's_specific_resistance_fOhm_m2": {"r²SCAN": 0.588, "PBEsol": 0.516, "LAK": 0.612}, "added_resistance_fOhm_m2": {"r²SCAN": 0.002, "PBEsol": 0.002, "LAK": 0.002}, "added_as_percent_of_the_clean": {"r²SCAN": 0, "PBEsol": 0, "LAK": 0}, "agreement": "The change is within our margin of 3% in every method.", "in_r²SCAN": {"guest's_neighbours_within_1.25_times_its_shortest_bonds_A": {"Cu": [2.44, 2.68], "Al": [2.5, 2.59, 2.67, 2.7, 2.71, 2.79, 2.8]}, "widening_over_the_clean_boundary_A": 0.04, "grains'_slide_from_the_start_A": 0.02, "largest_change_in_a_distance_under_3.5_A_from_the_start_A": 0.03, "guest's_Bader_charge_e": "left out, as the program doubted its basins"}, "notes_on_the_results": {"doubts": ["In r²SCAN and PBEsol and LAK this cell or the clean one lacks the second, refined self-consistent run, so their difference is less sure."]}}], "the_boundary": {"about": "In r²SCAN, for the clean boundary in the periodic bicrystal. A bond joins unlike atoms within 3.2 Å. An atom is disturbed if its neighbours lie, as a root mean square, over a tenth of the shortest bond from their places in either grain. So small an energy is sensitive to the k-points. ", "lattice_constants_A": [6.001, 6.001, 4.8], "energy_J_m2": 0.232, "excess_volume_A3_per_A2": 0.06, "repeat's_area_A2": 82.8, "the_boundary's_plane_is": "no mirror or glide plane", "disturbed_atoms_per_nm2": 41.1, "net_bonds_missing_per_nm2": -7.3, "shortest_distances_A": {"bicrystal": {"Al–Al": 2.61, "Al–Cu": 2.39, "Cu–Cu": 2.39}, "bulk": {"Al–Al": 2.7, "Al–Cu": 2.56, "Cu–Cu": 2.4}}}, "structure_at_1.21_guests_per_nm2": {"guest's_place_among_the_atoms_between_counted_from_0": 50, "repeat_in_the_plane_A": [[8.4873, 4.8752, 0.0], [0.0, 9.7504, 0.0]], "lower_crystal": {"fills_the_heights_below_A": 3.462, "vectors_A": [[0.0, 4.8752, 0.0], [-8.4873, 0.0, 0.0], [4.2436, -1.1814, 2.089]], "atoms_A": [["Cu", 3.227, 4.838, 5.884], ["Cu", 3.227, 3.657, 7.973], ["Al", 1.106, 8.452, 6.549], ["Al", 5.349, 4.918, 7.308], ["Al", 3.998, 7.276, 5.884], ["Al", 2.457, 6.095, 7.973]]}, "atoms_between_A": [["Cu", 3.227, 10.897, 3.791], ["Al", 2.461, 3.584, 3.791], ["Cu", 3.229, 6.019, 3.798], ["Al", 2.46, 8.458, 3.788], ["Cu", 7.471, 10.901, 3.781], ["Al", 8.243, 13.339, 3.778], ["Cu", 7.476, 6.028, 3.777], ["Al", 8.244, 8.465, 3.778], ["Al", 5.35, 4.765, 4.447], ["Al", 5.349, 9.642, 4.451], ["Al", 1.107, 6.11, 5.209], ["Al", 1.109, 1.24, 5.214], ["Cu", 7.465, 9.735, 5.864], ["Al", 6.698, 12.174, 5.865], ["Cu", 7.469, 4.857, 5.856], ["Al", 6.707, 7.295, 5.861], ["Cu", 3.227, 4.839, 5.899], ["Al", 3.994, 7.279, 5.886], ["Cu", 3.233, 9.722, 5.884], ["Al", 3.992, 2.405, 5.891], ["Al", 1.101, 8.461, 6.498], ["Al", 1.103, 3.592, 6.513], ["Al", 5.345, 4.941, 7.276], ["Al", 5.347, 9.827, 7.305], ["Al", 8.288, 6.163, 7.905], ["Al", 8.277, 11.04, 7.92], ["Cu", 7.477, 13.413, 7.948], ["Cu", 7.477, 8.542, 7.948], ["Al", 2.452, 10.987, 7.97], ["Cu", 3.215, 8.512, 7.97], ["Al", 2.447, 6.101, 7.986], ["Cu", 3.226, 3.651, 8.004], ["Al", 5.341, 7.283, 8.607], ["Al", 5.353, 12.16, 8.653], ["Al", 1.093, 8.727, 9.3], ["Al", 1.088, 3.713, 9.326], ["Al", 6.677, 5.039, 9.775], ["Al", 6.775, 9.901, 9.862], ["Al", 3.913, 9.721, 9.985], ["Al", 3.828, 4.842, 10.103], ["Cu", 3.191, 7.314, 10.137], ["Cu", 3.217, 2.393, 10.137], ["Cu", 7.416, 7.401, 10.186], ["Cu", 7.392, 12.337, 10.251], ["Al", 1.035, 6.182, 10.723], ["Al", 1.134, 1.427, 11.049], ["Al", 5.339, 6.718, 11.39], ["Al", 5.224, 11.488, 11.433], ["Al", 0.271, 8.806, 11.862], ["Al", 0.062, 3.923, 11.883], ["Zn", 6.186, 4.146, 12.062], ["Cu", 6.058, 9.114, 12.05], ["Cu", 3.08, 6.016, 12.302], ["Al", 3.252, 8.466, 12.329], ["Al", 3.12, 3.322, 12.39], ["Al", 7.495, 11.177, 12.994], ["Al", 7.473, 6.243, 13.174], ["Cu", 1.17, 7.439, 13.657], ["Cu", 1.074, 2.577, 13.666], ["Cu", 5.27, 12.372, 13.739], ["Cu", 5.266, 7.453, 13.735], ["Al", 1.833, 9.994, 13.915], ["Al", 1.648, 5.022, 13.949], ["Al", 4.59, 10.01, 13.958], ["Al", 4.554, 5.065, 14.017], ["Al", 7.386, 8.769, 14.504], ["Al", 7.448, 13.552, 14.542], ["Al", 3.162, 2.538, 15.189], ["Al", 3.187, 7.381, 15.21], ["Cu", 1.078, 8.631, 15.877], ["Al", 0.271, 1.341, 15.9], ["Cu", 1.021, 3.741, 15.915], ["Al", 0.268, 6.246, 15.921], ["Cu", 5.293, 8.65, 15.914], ["Al", 6.09, 6.247, 15.928], ["Al", 6.098, 11.123, 15.934], ["Cu", 5.304, 3.76, 15.942], ["Al", 3.176, 9.945, 16.577], ["Al", 3.16, 5.062, 16.586], ["Al", 7.407, 8.562, 17.36], ["Al", 7.432, 13.442, 17.361], ["Cu", 1.054, 9.824, 17.988], ["Cu", 1.047, 4.953, 17.999], ["Al", 1.814, 2.511, 17.994], ["Al", 1.823, 7.389, 17.998], ["Al", 4.527, 7.397, 18.0], ["Cu", 5.294, 4.96, 18.008], ["Al", 4.517, 12.267, 18.004], ["Cu", 5.296, 9.837, 18.005], ["Al", 7.418, 6.212, 18.67], ["Al", 7.418, 11.093, 18.671], ["Al", 3.17, 9.751, 19.419], ["Al", 3.168, 4.871, 19.421], ["Cu", 5.293, 11.006, 20.09], ["Al", 6.07, 8.566, 20.097], ["Cu", 5.291, 6.13, 20.089], ["Al", 6.067, 3.691, 20.099], ["Cu", 1.049, 1.25, 20.085], ["Al", 0.279, 8.563, 20.091], ["Cu", 1.051, 6.127, 20.089], ["Al", 0.28, 3.687, 20.094], ["Al", 3.17, 7.379, 20.773], ["Al", 3.169, 2.502, 20.773]], "upper_crystal": {"fills_the_heights_above_A": 21.131, "vectors_A": [[0.0, -4.8752, 0.0], [8.4873, 0.0, 0.0], [-4.2436, 1.1814, 2.089]], "atoms_A": [["Cu", 5.294, 9.815, 17.997], ["Cu", 5.294, 10.996, 20.086], ["Al", 7.416, 6.201, 18.662], ["Al", 3.172, 9.735, 19.421], ["Al", 4.523, 7.377, 17.997], ["Al", 6.064, 8.559, 20.086]]}}, "notes_on_the_results": {"doubts": ["Its disturbed atoms lie in separate layers, or spread over more than 9 Å, so it may include a fault beside the named boundary, and its values are those of the whole.", "Few or none of the search's random starts led straight to this form, so a lower one may well exist."]}, "run_times": ["r²SCAN relaxation between two leads, in our DFT code (179 atoms): 13 s on one H200.", "r²SCAN relaxation of a bicrystal and its third vector, in our DFT code, 2 runs (138 atoms): 74 to 86 s each on 32 vCPUs (AMD EPYC, Intel Xeon).", "r²SCAN relaxation between two leads, in our DFT code (179 atoms): 159 s on 32 vCPUs (Intel Xeon).", "r²SCAN transmission in our DFT code, 2 runs (275 atoms): 11,123 to 11,443 s each on 32 vCPUs (Intel Xeon).", "PBEsol transmission in our DFT code (275 atoms): 5,641 s on 32 vCPUs (AMD EPYC).", "LAK transmission in our DFT code (275 atoms): 26,115 s on 32 vCPUs (AMD EPYC).", "PBEsol transmission in our DFT code (275 atoms): 301 s on one H100.", "LAK transmission in our DFT code (275 atoms): 427 s on one H100."]}